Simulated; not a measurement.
{"step": "H in the O vacancy + H on a nearby anion → the vacancy + H₂, in a cell of charge +2", "site": "a vacancy of O", "place": "0.1 Å into the amorphous Al₂O₃ from interface 1, amorphous ZrO₂ under amorphous Al₂O₃", "stack": "amorphous ZrO₂ on amorphous Al₂O₃", "series": ["the reactions of one O vacancy (at O247, a vacancy of O) in a stack of amorphous ZrO₂ on amorphous Al₂O₃, by the reagent", "the step H in the O vacancy + H on a nearby anion → the vacancy + H₂, in a cell of charge +2, at the O vacancy of amorphous Al₂O₃ in a stack of amorphous ZrO₂ on amorphous Al₂O₃, by its depth at interface 1, amorphous ZrO₂ under amorphous Al₂O₃"], "model": "The clean cell has 250 atoms and is 11.0 × 11.0 Å in the plane. It repeats 12 Å of amorphous ZrO₂ and 11 Å of amorphous Al₂O₃, with no vacuum. The periodic stack has 12 Å of amorphous ZrO₂ and 11 Å of amorphous Al₂O₃, with two abrupt interfaces and no hydrogen. Both glasses were melted and quenched together, with walls to keep their cations from mixing, on the learned potential NEP89, and then annealed on the learned potential PET-MAD, while a restraint kept the layers from polarising along the normal. This one was chosen from 8 that r²SCAN relaxed, by their energies, gaps, built-in fields and odd coordinations. It was made with Hf, of which Zr then replaced all. r²SCAN aged it by keeping whichever of 294 local disturbances lowered it, and relaxed its atoms and its period at a fixed area. The glass rearranged a little on that replacement, with atoms moving by up to 1.3 Å. It is one model of many possible local structures.", "method": "Plane-wave PAW DFT in our DFT code, with waves that fade out about a cutoff of 510 eV and end at 561, the one k-point (¼, ¼, ¼) and 0.01 eV of Gaussian smearing. A model of springs sketched routes for this step, with its possible partners and the sides from which they meet. A learned potential followed those, and proposed 4 routes. The meta-GGA r²SCAN took a single point at each one's top, and relaxed the ends of each, with all atoms free in a fixed lattice. It ran a climbing-image nudged elastic band of five inner images on 3 of them, and the one with about the lowest top is given, with a preference for the named bonds and for low ends. That path dipped under an end, so it was run again from the dip. The screened hybrid HSE06 then relaxed that route's ends and band again. The values in the double range-separated hybrid HISS are single points on HSE06's structures. A charge's periodic images are removed by this study's own solution of Komsa and Pasquarello's model for layered dielectrics. A band edge is the bulk's in the same functional, lined up by the potential in its layer. Every functional's start, top and end were solved with a search for lower electronic states. This is one step at one site of one model, and another mechanism can be lower. The energies have no vibrations, tunnelling or temperature.", "known_errors": "Against 10 measured activation energies of H₂'s reaction with dangling bonds and of the H's loss, with zero-point terms, HSE06 was 0.35 eV off on average (16% of their size). That missed our marks, but beat predicting no change between like cases. The others' mean misses were: HISS 0.36 eV (17%), r²SCAN 0.39 eV (18%). At the Si and Ge of a channel, its barriers counted from H₂ in the gas were on average 0.33 eV too low (21%), and its energies to free an H atom 0.48 eV too high (18%). Some of the measured barriers count from H₂ dissolved in the oxide, which could move that first error by 0.1 eV (6%) either way. Those are all in Si, SiGe, SiC or SiO₂, and no other material's, passivant's or step's energy was checked. In 162 cases drawn at random, a wider search from another seed found a top over 0.1 eV lower in r²SCAN for 11, by up to 1.05 eV (65% of its barrier). In 124 cases, VASP's r²SCAN barrier on the same structures differed by 0.01 eV on average (0.9%).", "conventions": "The reaction energy is the end's less the start's. Each is this route's own local minimum, with the reactants or the products side by side, and their lowest form can lie well under it. Atoms keep their numbers in the clean stack, but for added ones and the site's own H, which follow those, and z runs across the layers. Each near atom is given in one periodic image, so a bond may cross the cell's edge. An IAO charge is an atom's charge in our DFT code's intrinsic atomic orbitals. This thin cell's gap is wider than the bulk's, so it can hold a carrier on atoms that it would leave in a thick layer.", "bonds_in_HSE06": {"broken": ["O48–H252", "Al134–H251"], "formed": ["Zr2–H252", "H251–H252"]}, "barrier_eV": {"HSE06": 1.24, "HISS": 1.35, "r²SCAN": 1.19}, "reverse_barrier_eV": {"HSE06": 0.34, "HISS": 0.44, "r²SCAN": 0.32}, "reaction_energy_eV": {"HSE06": 0.9, "HISS": 0.9, "r²SCAN": 0.87}, "agreement_of_the_functionals": {"spread_of_the_barrier": "0.16 eV, or 13% of HSE06's barrier", "all_give_the_reaction_energy_one_sign": true}, "paths": {"HSE06": {"distance_along_it_angstrom": [0.0, 0.98, 1.78, 2.74, 3.64, 4.62, 5.65], "uncorrected_energy_eV": [0.0, 0.21, 0.49, 0.79, 1.19, 1.0, 0.86], "lengths_angstrom": {"Zr2–H251": [2.24, 2.37, 2.62, 2.96, 3.08, 2.8, 2.46], "Zr2–H252": [2.68, 2.6, 2.53, 2.41, 2.53, 2.56, 2.36], "O48–H252": [0.97, 0.96, 0.97, 0.99, 1.36, 2.2, 2.44], "Al131–H251": [2.76, 2.6, 2.4, 2.3, 2.43, 2.51, 2.67], "Al134–H251": [1.74, 1.73, 1.7, 1.66, 1.75, 2.18, 2.48], "H251–H252": [3.24, 2.75, 2.22, 1.53, 0.89, 0.77, 0.76]}}, "r²SCAN": {"distance_along_it_angstrom": [0.0, 0.99, 1.95, 2.92, 3.74, 4.74, 5.91], "uncorrected_energy_eV": [0.0, 0.17, 0.49, 0.82, 1.15, 0.97, 0.84], "lengths_angstrom": {"Zr2–H251": [2.24, 2.36, 2.58, 2.97, 3.07, 2.74, 2.45], "Zr2–H252": [2.68, 2.6, 2.52, 2.4, 2.51, 2.52, 2.35], "O48–H252": [0.97, 0.97, 0.97, 0.99, 1.37, 2.19, 2.46], "Al131–H251": [2.72, 2.57, 2.4, 2.3, 2.42, 2.51, 2.67], "Al134–H251": [1.74, 1.72, 1.7, 1.67, 1.75, 2.23, 2.48], "H251–H252": [3.26, 2.82, 2.14, 1.48, 0.89, 0.77, 0.76]}}}, "hydrogen's_vibrations_in_r²SCAN": {"moving_atoms_with_all_others_held": ["H251", "H252"], "harmonic_modes_per_cm": {"start": [667, 735, 820, 910, 1410, 3577], "top": [161, 512, 1033, 1130, 1565, 2378], "end": [275, 454, 519, 665, 1045, 4053]}, "note": "The top's unstable mode needs atoms that are held here, so it isn't among these, and the top's zero-point term keeps a mode too many.", "zero_point_energy_to_add_eV": {"barrier": {"H": -0.083, "D": -0.059}, "reverse_barrier": {"H": -0.014, "D": -0.01}, "reaction_energy": {"H": -0.069, "D": -0.049}}}, "rates": {"about": "Estimates as (kT/h) exp(−barrier/kT), with any zero-point term above, and with no entropy or tunnelling. They are for atoms that already lie as at that end, so the supply of a reactant isn't in them. A barrier under 0.15 eV has none, nor has a path with no top between its ends, or an end that is held or that lies over a dip. The isotope ratio is from the harmonic partition functions of the modes above. An error of 0.1 eV is a factor of 18 at 125 °C, and of 6 at 400 °C.", "forward at 125 °C": {"log10_per_second": {"HSE06": -1.7, "HISS": -3.1, "r²SCAN": -1.1}, "spread_in_decades": 2.0, "rate_over_that_with_D_for_every_moving_H": 1.7}, "forward at 400 °C": {"log10_per_second": {"HSE06": 4.5, "HISS": 3.7, "r²SCAN": 4.9}, "spread_in_decades": 1.2, "rate_over_that_with_D_for_every_moving_H": 1.4}, "reverse at 125 °C": {"log10_per_second": {"HSE06": 8.8, "HISS": 7.5, "r²SCAN": 9.0}, "spread_in_decades": 1.5, "rate_over_that_with_D_for_every_moving_H": 1.3}, "reverse at 400 °C": {"log10_per_second": {"HSE06": 10.7, "HISS": 10.0, "r²SCAN": 10.9}, "spread_in_decades": 0.9, "rate_over_that_with_D_for_every_moving_H": 1.3}}, "electrons_in_HSE06": {"gap of amorphous ZrO₂, eV": 5.06, "start": {"iao_charges": {"H251": -0.32, "H252": 0.4, "Al131": 1.28, "Al134": 1.17, "Zr2": 1.58, "O48": -0.79}, "localised orbitals over the valence edge of amorphous ZrO₂": [{"eV": 4.8, "spin": "both", "filling": 0.0, "largest_shares": {"Zr2": 0.27, "Zr17": 0.11, "Zr15": 0.08, "O210": 0.05}}]}, "top": {"iao_charges": {"H251": -0.15, "H252": 0.22, "Al131": 1.29, "Al134": 1.25, "Zr2": 1.55, "O48": -0.79}}, "end": {"iao_charges": {"H251": 0.07, "H252": 0.02, "Al131": 1.27, "Al134": 1.32, "Zr2": 1.51, "O48": -0.8}, "localised orbitals over the valence edge of amorphous ZrO₂": [{"eV": 5.11, "spin": "both", "filling": 0.0, "largest_shares": {"Zr2": 0.14, "Zr12": 0.06, "Zr15": 0.05, "Zr17": 0.04}}]}}, "ends_in_HSE06": {"start": [{"atom": "H251", "bonds_angstrom": {"Al134": 1.744, "Zr2": 2.245}, "bond_angles_degrees": [148.4]}, {"atom": "H252", "bonds_angstrom": {"O48": 0.965}}, {"atom": "Al131", "bonds_angstrom": {"O82": 1.712, "O88": 1.729, "O228": 1.757, "O244": 1.795}, "bond_angles_degrees": [91.8, 96.0, 106.2, 107.8, 119.6, 133.8]}, {"atom": "Al134", "bonds_angstrom": {"H251": 1.744, "O238": 1.842, "O242": 1.861, "O232": 1.93, "O191": 1.958}}, {"atom": "Zr2", "bonds_angstrom": {"O210": 1.977, "O221": 2.03, "O226": 2.07, "O50": 2.13, "O48": 2.151, "H251": 2.245}}, {"atom": "O48", "bonds_angstrom": {"H252": 0.965, "Zr2": 2.151, "Zr12": 2.38, "Zr24": 2.405}, "bond_angles_degrees": [92.3, 97.8, 112.7, 114.5, 117.0, 118.6]}], "end": [{"atom": "H251", "bonds_angstrom": {"H252": 0.765}}, {"atom": "H252", "bonds_angstrom": {"H251": 0.765, "Zr2": 2.361}, "bond_angles_degrees": [88.1]}, {"atom": "Al131", "bonds_angstrom": {"O82": 1.717, "O88": 1.731, "O228": 1.761, "O244": 1.772}, "bond_angles_degrees": [89.9, 97.6, 107.6, 112.0, 119.8, 129.9]}, {"atom": "Al134", "bonds_angstrom": {"O238": 1.781, "O242": 1.809, "O232": 1.821, "O191": 1.896}, "bond_angles_degrees": [82.7, 86.3, 97.6, 100.0, 151.9, 160.0]}, {"atom": "Zr2", "bonds_angstrom": {"O48": 1.988, "O210": 2.017, "O221": 2.051, "O226": 2.061, "O50": 2.068, "H252": 2.361}}, {"atom": "O48", "bonds_angstrom": {"Zr2": 1.988, "Zr24": 2.108, "Zr12": 2.343}, "bond_angles_degrees": [91.0, 102.3, 137.2]}]}, "near_atoms_in_HSE06_angstrom": {"start": {"H252": [-0.38, 0.76, -2.58], "H251": [-0.38, -0.31, 0.47], "O48": [-0.71, 1.26, -1.82], "Al134": [1.08, 0.22, 1.27], "O238": [1.89, 0.7, -0.31], "Zr2": [-2.22, 0.21, -0.71], "O242": [0.56, 2.01, 1.3], "Zr24": [0.91, 2.58, -0.62], "Al131": [0.22, -3.0, 0.53], "O191": [0.3, 0.31, 3.06], "O228": [0.2, -2.3, 2.13], "O88": [1.86, -2.55, 0.29], "O82": [-0.87, -2.97, -0.8], "O221": [-3.22, -1.16, 0.39], "O232": [2.67, -0.7, 1.84], "O116": [-2.09, -1.11, 2.84], "O106": [1.85, 2.15, -2.39], "O210": [-2.76, 2.1, -0.45], "Al152": [-1.56, 0.55, 3.34], "O226": [-2.44, -0.95, -2.41], "O64": [-0.66, 3.76, -1.11], "Al124": [1.99, -2.41, 2.33], "Al162": [0.39, 2.65, 2.94], "O213": [-0.05, -1.71, -3.84], "O50": [-4.22, 0.35, -1.42], "Zr12": [-2.21, 3.03, -2.38], "Al133": [1.7, 0.32, 4.27], "O244": [0.17, -4.78, 0.76], "O104": [-2.71, 1.69, -3.89], "Zr15": [-4.39, -1.75, -1.38], "O54": [-0.67, 3.35, -3.91], "O56": [0.01, 1.31, -5.16], "Zr22": [-0.95, -5.27, -0.9]}, "top, those over 0.1 Å from the start": {"H252": [0.0, 0.0, 0.0], "H251": [0.16, -0.57, 0.66], "O48": [-0.45, 0.9, -0.92], "Al134": [1.43, 0.36, 1.43], "O238": [2.17, 0.8, -0.17], "Zr2": [-2.33, 0.26, -0.96], "O242": [0.75, 2.05, 1.41], "Zr24": [0.87, 2.48, -0.59], "O191": [0.41, 0.32, 3.1], "O82": [-0.79, -3.04, -0.78], "O221": [-3.14, -1.04, 0.3], "O232": [2.84, -0.73, 1.9], "O116": [-2.01, -1.06, 2.78], "O106": [1.74, 2.07, -2.39], "O210": [-2.89, 2.16, -0.62], "O226": [-2.54, -1.03, -2.53], "O64": [-0.67, 3.65, -1.28], "Al162": [0.46, 2.69, 3.02], "O213": [-0.11, -1.8, -3.8], "O50": [-4.35, 0.36, -1.58], "Zr12": [-2.35, 3.17, -2.46], "Al133": [1.75, 0.35, 4.36], "O244": [0.14, -4.75, 0.94], "O104": [-2.72, 1.64, -3.8], "Zr15": [-4.51, -1.73, -1.42], "O54": [-0.76, 3.34, -3.96], "Zr22": [-0.73, -5.39, -0.78]}, "end, those over 0.1 Å from the start": {"H252": [-0.3, -0.31, 0.16], "H251": [-0.72, -0.57, 0.74], "O48": [-0.75, 1.39, -1.53], "Al134": [1.44, 0.4, 1.46], "O238": [1.84, 0.62, -0.26], "Zr2": [-2.31, 0.32, -0.92], "O242": [0.66, 2.03, 1.36], "Zr24": [0.79, 2.52, -0.64], "O191": [0.41, 0.27, 3.05], "O82": [-0.79, -2.9, -0.81], "O221": [-3.16, -1.08, 0.32], "O232": [2.83, -0.68, 1.89], "O116": [-1.99, -1.06, 2.76], "O210": [-2.96, 2.17, -0.47], "O226": [-2.48, -0.97, -2.51], "O64": [-0.66, 3.86, -1.09], "O50": [-4.28, 0.36, -1.54]}}, "other_routes_in_r²SCAN": ["Its top lies 0.35 eV over the given one's.", "Its top lies 0.35 eV over the given one's."], "run_times": ["r²SCAN relaxation in our DFT code (250 atoms): 46 s on 16 vCPUs (AMD EPYC).", "r²SCAN single point with a search for lower states in our DFT code (250 atoms): 138 s on 16 vCPUs (AMD EPYC).", "sketches of the reaction's routes from a model of springs: 3 s on 2 vCPUs (Intel Xeon).", "searches for saddles and their ends with a learned potential, and not DFT (251 atoms): 39 s on one shared H100.", "r²SCAN single point in our DFT code, 4 runs (251 atoms): 65 to 156 s each on 16 vCPUs (AMD EPYC 9755, Intel Xeon).", "r²SCAN relaxation of a reaction's end in our DFT code, 10 runs (251 atoms): 110 to 393 s each on 16 vCPUs (AMD EPYC, AMD EPYC 9755, Intel Xeon, Intel Xeon 6975P-C).", "r²SCAN elastic band in our DFT code, 3 runs (251 atoms): 837 to 1,784 s each on 16 vCPUs (AMD EPYC, Intel Xeon).", "r²SCAN elastic band in our DFT code (251 atoms): 63 s on one H100.", "r²SCAN single point with a search for lower states in our DFT code, 3 runs (251 atoms): 13 to 20 s each on one H100.", "HSE06 relaxation in our DFT code (250 atoms): 357 s on 16 vCPUs (AMD EPYC).", "HSE06 single point with a search for lower states in our DFT code (250 atoms): 613 s on 32 vCPUs (AMD EPYC).", "HSE06 relaxation of a reaction's end in our DFT code, 2 runs (251 atoms): 17 to 18 s each on one H100.", "HSE06 elastic band in our DFT code (251 atoms): 121 s on one H100.", "HSE06 single point with a search for lower states in our DFT code, 3 runs (251 atoms): 38 to 50 s each on one H100.", "HISS single point with a search for lower states in our DFT code, 3 runs (251 atoms): 55 to 62 s each on one H100.", "HISS single point with a search for lower states in our DFT code (250 atoms): 638 s on 32 vCPUs (AMD EPYC).", "r²SCAN displacements of hydrogen in our DFT code, 3 runs (251 atoms): 280 to 802 s each on 16 vCPUs (AMD EPYC, Intel Xeon)."]}